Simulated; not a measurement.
{"fragment": "Ru(chd)(CO)3", "formula": "RuC9H8O3", "covered_by": "chd*, 2 in the cell, or 1.2 a nm²", "abbreviations": {"chd": "1,3-cyclohexadiene, C6H8"}, "face": "RuAl(100)", "about": "Part of a network of reactions for the thermal atomic layer deposition of RuAl on itself. The slab was cut from the crystal at rev-vdW-DF2's lattice (a = 2.993 Å), and is 8.8 Å thick, with its lowest 57% of atoms held and Al outermost. In rev-vdW-DF2 it had the lowest surface energy of 8 endings of 5 low-index faces that aren't polar, each in its smallest cell, at chemical potentials midway between those of the film's equilibria with its two neighbouring solids. In rev-vdW-DF2's tests of this slab with Cl, CO and an adatom, a finer k-mesh than the energies' moved an energy of adsorption by up to 0.02 eV (0.9%), a wider cell (where the site was the same) by 0.02 eV (0.9%), and more held layers by 0.02 eV (1.2%), where the percentages are of those energies' mean size.", "method": "Plane-wave PAW DFT in our DFT code. rev-vdW-DF2 made the structures and vibrations, from starts that learned potentials proposed, and r²SCAN+rVV10, optB88-vdW and RPBE are single points on those structures. optB88-vdW is close kin to rev-vdW-DF2, so their agreement shows little. RPBE has no dispersion, so it binds large fragments too weakly, to the slab and to each other. A star marks what is adsorbed. Energies are electronic, with no zero-point energy unless they say so. PET-MAD ran with D3 dispersion. The slab is Al72Ru54, with its lowest 72 atoms held, in a cell of 1.61 nm² by 32.5 Å, with a dipole correction. Its k-mesh is 2×2 shifted for structures and 3×3 for energies, which are extrapolated from a Gaussian smearing of 0.2 eV. Each energy had a search for lower electronic states. rev-vdW-DF2's also tested for a magnet, and the other methods have spin only where it found one. In a bond or a structure the slab's atoms are marked (s) and the layer's (l), and z is from the slab's highest atom under the layer alone. Atoms count as bonded within 1.22 times the sum of their covalent radii plus 0.1 Å, and hollows of different stacking aren't told apart. Wavenumbers are with the slab held still, so by the reduced mass the stretch of a bond to one of its atoms is too low, by up to about half where that atom is much the lighter. The layer is held still too, so the stretch of a heavy atom's bond to one of its light atoms can be several times too low. The layer's copies are spectators, and whatever the equation names is added to them. Every structure has that same count, which stay whole on the slab but are arranged anew, and its energy is taken against the layer alone, as its own search arranged it, which needn't be the lowest way. What is added can squeeze the spectators into the rest of a small cell, which can cost more than on a wide face at this coverage. Only a metal atom that is added, bare or in a complex, may bond to spectators, and not if one of its ligands is their like. Any other bond to one counts as another species, and so as another step. Whether such a layer would form, or last at a process's temperature, isn't tested here.", "the_layer_alone_in_rev-vdW-DF2": {"copies_by_their_bonds": {"C to 1 Al (×3)": 2}}, "known_errors": ["Against 9 binding energies of H, O and small molecules on Ru, Rh and Ir, derived from measurements, the mean absolute error was 0.33 eV (29% of the mean size) in rev-vdW-DF2, 0.49 (43%) in r²SCAN+rVV10, 0.33 (29%) in optB88-vdW and 0.29 (25%) in RPBE. In rev-vdW-DF2, all of them were too strong. RPBE's error is mostly that of NH₃ and two alkanes, which it binds too weakly or not at all. In rev-vdW-DF2, 7 differences between them of over 0.2 eV (0.61 on average) were 25% off, and 100% had the right sign. So rev-vdW-DF2 missed our pass mark (0.2 eV and 25%, with differences under 50% off and 85% right in sign). Trends between faces are barely tested. No measured case had a halogen, a precursor or a large ligand, or was on Mo or a compound.", "In all 26 whole reactions that were checked against tabulated enthalpies (of metal halides, carbonyls and RuO₄), all four methods put the way from the gaseous precursor to the film too far uphill, by a mean 1.6 to 1.9 eV a molecule (47% to 57% of the mean size). Their spread doesn't show this error, and how it's shared among the steps is unknown.", "That check is of clean faces. Among spectators only two values were checked, water's binding among O on Ru and CO's barrier to burning among O on Rh (with 0.44 of a layer, against the measured 0.5), and the mean absolute error was 0.18 eV (20% of the mean size) in rev-vdW-DF2, 0.33 (37%) in r²SCAN+rVV10, 0.18 (21%) in optB88-vdW and 0.27 (30%) in RPBE. These are too few for a pass.", "A lower arrangement may exist. A fragment that is no step's reactant has seldom had such a start.", "Of 161 random states and tops on covered faces, a search twice as long from another seed found one lower by over 0.1 eV for 29 (18%), by 1.12 eV at most, and only a higher one for 25. It found one for 1 of the 2 that had none.", "In 14 random cases with no spin in the narrower cells, VASP's r²SCAN+rVV10 gave the saddles' heights over their two ends within 0.008 eV of this program's on average (1.0% of their mean size), and 0.04 eV at worst."], "search": "The learned potential PET-MAD relaxed 56 starts, and then 32 changes to the lowest. The starts brought the free molecule down onto the layer or into a hole in it, or took its poses from the clean face, so a lower form may lie behind a barrier. One more had DFT's state on the clean face, held while the spectators settled. Another learned potential relaxed the lowest again. DFT relaxed 6 of the proposed structures.", "reaction": "Ru(chd)(CO)3(g) → Ru(chd)(CO)3*", "its_energy_eV": {"covered": {"rev-vdW-DF2": -1.43, "r²SCAN+rVV10": -1.46, "optB88-vdW": -1.67, "RPBE": 0.58, "range": "2.25 eV, 175% of their mean size (0.24 eV without RPBE)", "signs": "differ, but only by RPBE's"}, "clean": {"rev-vdW-DF2": -1.51, "r²SCAN+rVV10": -1.51, "optB88-vdW": -1.68, "RPBE": 0.05}}, "rise_from_the_clean_face_eV": {"rev-vdW-DF2": 0.08, "r²SCAN+rVV10": 0.05, "optB88-vdW": 0.01, "RPBE": 0.53, "range": "0.52 eV, 310% of their mean size (0.07 eV without RPBE)", "signs": "too near zero to tell"}, "in_rev-vdW-DF2": {"bonded": "Ru to 1 Al; C to 1 Al; O to 1 Al (×2)", "bonded_on_the_clean_face": "Ru to 1 Al; C to 1 Al; O to 1 Al (×2)", "bonds_to_the_slab_Å": {"Ru1–Al(s)": [2.94], "C6–Al(s)": [2.09], "O19–Al(s)": [2.04], "O21–Al(s)": [2.07]}, "own_bonds_Å": {"Ru1–C2": 2.19, "Ru1–C4": 2.29, "C2–C4": 1.44, "C4–C6": 1.49, "C6–C8": 1.53, "C8–C11": 1.55, "Ru1–C14": 2.45, "C2–C14": 1.4, "C11–C14": 1.51, "Ru1–C16": 1.92, "C16–O17": 1.16, "Ru1–C18": 1.87, "C18–O19": 1.2, "Ru1–C20": 1.86, "C20–O21": 1.2}, "bader_charge_e": -1.77, "bader_charges_e": {"Ru1": 0.56, "C2": -0.1, "C4": -0.11, "C6": -0.51, "C8": 0.03, "C11": 0.05, "C14": -0.08, "C16": 0.89, "O17": -1.13, "C18": 0.64, "O19": -1.31, "C20": 0.65, "O21": -1.31}, "work_function_eV": {"the_layer_alone": 3.52, "with_it": 3.51}, "to_the_nearest_spectators_Å": ["H5–H(l) 1.92", "O19–H(l) 2.49"], "structure_Å": "Ru1 0.00 0.00 2.87; C2 -1.51 0.93 4.16; H3 -1.89 0.14 4.81; C4 -2.01 1.10 2.82; H5 -2.80 0.41 2.54; C6 -2.02 2.41 2.10; H7 -3.00 2.89 2.33; C8 -0.89 3.34 2.56; H9 -1.22 4.39 2.45; H10 -0.04 3.23 1.85; C11 -0.33 3.14 3.98; H12 -0.89 3.78 4.69; H13 0.71 3.49 4.03; C14 -0.44 1.74 4.54; H15 0.04 1.56 5.51; C16 1.32 -1.10 3.72; O17 2.09 -1.82 4.21; C18 1.20 1.24 2.16; O19 2.08 1.97 1.77; C20 -1.08 -1.41 2.30; O21 -1.87 -2.19 1.84; Al(s) -0.05 0.00 -0.07; Al(s) -2.16 2.15 0.03; Al(s) 2.09 2.14 -0.26; Al(s) -2.20 -2.12 -0.21; H(l) -4.43 1.41 2.39; H(l) 3.57 3.84 2.46"}, "run_times": ["a search for a fragment's layers with the learned potential PET-MAD (252 atoms): 9,763 s on 16 vCPUs (AMD EPYC).", "anneals by molecular dynamics, and relaxations with a learned potential, and not DFT (154 atoms): 64 s on one shared H100.", "relaxations with a learned potential, and not DFT, 2 runs (154 to 175 atoms): 2 s each on one shared H100.", "rev-vdW-DF2 relaxation of a slab in our DFT code, 10 runs (154 to 175 atoms): 244 to 1,796 s each on 16 vCPUs (AMD EPYC, AMD EPYC 9755, Intel Xeon).", "rev-vdW-DF2 single point on a slab in our DFT code, with a search for lower electronic states, 3 runs (154 atoms): 57 to 527 s each on 16 vCPUs (AMD EPYC, Intel Xeon).", "a search for a fragment's poses with the learned potential PET-MAD (147 atoms): 1,534 s on 16 vCPUs (AMD EPYC).", "a search for a fragment's poses among spectators with the learned potential PET-MAD (175 atoms): 729 s on 16 vCPUs (Intel Xeon).", "a search for spectators' places around a held fragment with the learned potential PET-MAD (175 atoms): 149 s on 16 vCPUs (AMD EPYC).", "r²SCAN+rVV10 single point on a slab in our DFT code, with a search for lower electronic states, 2 runs (154 to 175 atoms): 656 to 951 s each on 16 vCPUs (AMD EPYC 9755, Intel Xeon).", "optB88-vdW single point on a slab in our DFT code, with a search for lower electronic states, 2 runs (154 to 175 atoms): 257 to 289 s each on 16 vCPUs (AMD EPYC 9755, Intel Xeon).", "RPBE single point on a slab in our DFT code, with a search for lower electronic states, 2 runs (154 to 175 atoms): 145 to 205 s each on 16 vCPUs (AMD EPYC 9755, Intel Xeon).", "a run of our DFT code that needed more memory, 2 runs (175 atoms): 363 to 534 s each on 16 vCPUs (AMD EPYC 9755, Intel Xeon).", "rev-vdW-DF2 single point on a slab in our DFT code, with a search for lower electronic states, 2 runs (175 atoms): 188 to 348 s each on 32 vCPUs (AMD EPYC, AMD EPYC 9755).", "rev-vdW-DF2 force constants of an adsorbate by finite differences in our DFT code, 4 runs (175 atoms): 1,906 to 2,669 s each on 16 vCPUs (AMD EPYC 9755)."]}